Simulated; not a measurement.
{"formula": "CuTiPSe5", "space_group": "P-1", "property": "point defect", "of": {"defect": "Ti vacancy", "site": ["Ti", "2i", 0.2256, 0.4997, 0.4998]}, "method": {"name": "r²SCAN+rVV10 supercell at one k-point, searched from several starting structures in PBEsol, corrected for its size, and set against HSE06's band edges", "program": "VASP 6.6.1, with our DFT code for the band edges and the permittivity, and pydefect 0.10.1 for the correction"}, "notes": ["Charges from +2 to −4 were calculated, in a supercell of 96 atoms whose images lie 11.4 Å apart. There, at one mean-value k-point, away from Γ, VASP relaxed 70 defect structures with PBEsol, and then, with r²SCAN+rVV10, the best at each charge that the defect held. A relaxation stops, often at its first step in the second functional, once it is predicted to gain under 4 meV more in the first or 8 meV in the second, and that gain is counted. One that runs out of steps may have up to 50 meV left. The size correction (after Kumagai and Oba) uses a static permittivity of 6.7 to 19.0 by axis, from our DFT code's perturbation theory with r²SCAN. That functional gives this crystal a direct gap of only 0.40 eV, so the permittivity is a rough one, from a coarse k-mesh that avoids the points of high symmetry. Of two sites it is on the one that is lowest at a charge of −4, by 0.06 eV in PBEsol. Its other charges were started only there, and on another site its levels may differ.", "The remaining notes are on the crystal's structure and ground state.", "r²SCAN+rVV10 puts Cu's and Ag's filled d levels too high, so such a compound's gap is typically 0.6 to 1.1 eV too narrow, and can close."], "caution": "Some of these results are doubtful; see the notes after them.", "structure": {"cell": {"a": 7.29, "b": 7.202, "c": 15.276, "alpha": 78.32, "beta": 89.96, "gamma": 76.75}, "sites": [["Cu", "2i", 0.0355, 0.3471, 0.3714], ["Cu", "2i", 0.447, 0.732, 0.8628], ["Ti", "2i", 0.2256, 0.4997, 0.4998], ["Ti", "2i", 0.2727, 0.5028, 0.9999], ["P", "2i", 0.0649, 0.2148, 0.1554], ["P", "2i", 0.4636, 0.6578, 0.6478], ["Se", "2i", 0.0088, 0.4596, 0.8848], ["Se", "2i", 0.0616, 0.2289, 0.529], ["Se", "2i", 0.0925, 0.0806, 0.2943], ["Se", "2i", 0.1534, 0.8667, 0.9257], ["Se", "2i", 0.2516, 0.5549, 0.3283], ["Se", "2i", 0.275, 0.4438, 0.6717], ["Se", "2i", 0.3191, 0.1395, 0.0716], ["Se", "2i", 0.4122, 0.8996, 0.7113], ["Se", "2i", 0.4393, 0.7597, 0.4997], ["Se", "2i", 0.4754, 0.612, 0.1003]], "relaxed_in": "r²SCAN+rVV10", "starting_structure": "a guess, made by putting other elements into another crystal's structure, and relaxing or resizing it with learned potentials"}, "values": {"host_band_gap_eV": 0.93, "stable_charges": [1, 0, -2, -3], "further_charges_may_be_stable": true, "transition_levels": [{"charges": "+1/0", "above_valence_band_eV": 0.26, "below_conduction_band_eV": 0.67}, {"charges": "0/-2", "above_valence_band_eV": 0.58, "below_conduction_band_eV": 0.35}, {"charges": "-2/-3", "above_valence_band_eV": 0.93, "below_conduction_band_eV": 0.0}], "formation_energy_with_fermi_level_at_valence_band_top_eV": {"+2": 1.52, "+1": 1.46, "0": 1.72, "-1": 2.49, "-2": 2.88, "-3": 3.81, "-4": 5.21}, "formation_energy_with_fermi_level_in_mid_gap_eV": 1.72, "growth_for_these_energies": {"favours_the_defect": "most", "chemical_potentials_from_elements_at_0_K_eV": {"Ti": -4.1}, "in_equilibrium_with": ["elemental Se", "solid Cu₂PSe₄ from OQMD", "solid TiP₂Se₆ (structure by analogy)"]}, "opposite_growth": {"chemical_potentials_from_elements_at_0_K_eV": {"Ti": -3.62}, "in_equilibrium_with": ["solid TiSe₂ from the Materials Project", "solid CuP₂Se from OQMD", "solid Cu₃PSe₄ from the Materials Project"], "adds_to_formation_energy_eV": 0.48}, "unpaired_electrons": {"+1": 1, "0": 0, "-2": 0, "-3": 1}, "capture_of_a_carrier": {"charge_before": -1, "captures": "electron", "zero_phonon_line_eV": 0.54, "relaxation_energy_eV": 0.16, "mean_phonon_energy_meV": 32, "huang_rhys_factor": 5.1, "classical_barrier_to_nonradiative_capture_eV": 0.22, "emission_peak_if_radiative_eV": 0.38, "emission_width_at_300_K_eV": 0.23}}, "ground_state": {"method": "r²SCAN+rVV10", "program": "our DFT code", "energy_above_hull_meV_per_atom": 0, "magnetic_order": "none"}, "notes_on_the_results": {"notes": ["Aligned by the mean electrostatic potential, HSE06's valence-band top lies 0.24 eV below r²SCAN+rVV10's, and its conduction-band bottom 0.32 eV above r²SCAN+rVV10's, whose gap is 0.37 eV with the supercell's settings. Unless it is said below, a deep level stays put while those edges move, so its depth changes by that edge's shift.", "The level (0/−2) takes more than one electron at once (negative U), and there the charge −1 lies 0.19 eV higher.", "At a charge of −3, with one unpaired electron and 61% of the atoms' spin on two Se and one Ti, its 6 nearest Se (at first 2.48 to 2.71 Å away) move about 0.1 Å outwards, and its 2 nearest Cu (at first 2.93 Å away) move about 0.05 Å outwards. At a charge of −2, one Se atom nearby moves 1.0 Å towards the site, and then has 1 P at 2.40 Å, 1 Cu at 2.42 Å and 1 Se at 2.46 Å, while 2 other Se atoms move 0.5 to 0.6 Å. At a charge of 0, one Se atom nearby moves 2.2 Å, into the empty site, and then has 4 Se at 2.52 to 2.76 Å, and 7 atoms have between them formed 5 Se–Se bonds of 2.52 to 2.76 Å. At a charge of +1, with one unpaired electron and 62% of the atoms' spin on three Se, one Se atom nearby moves 2.2 Å, into the empty site, and then has 4 Se at 2.48 to 2.93 Å and 1 Cu at 2.79 Å, and 6 atoms have between them formed 4 Se–Se bonds of 2.48 to 2.76 Å.", "At a charge of +2 it or the atoms near it can rearrange, but the best such structure that was found misses being stable by 0.06 eV where it comes nearest: one Se atom nearby moves 2.1 Å, into the empty site, and then has 3 Se at 2.44 to 2.78 Å and 1 Cu at 2.63 Å, and 8 atoms have between them formed 5 Se–Se bonds of 2.44 to 2.78 Å.", "At a charge of −1 the defect can capture an electron from the conduction-band bottom, which frees 0.54 eV. The atoms then move, by 3.0 amu^½ Å in mass-weighted distance, and give 0.16 eV to phonons, so the emission peaks at 0.38 eV. Of that relaxation, 0.04 eV is the correction for the cell's size, mostly for the ions' polarisation beyond it. The motion and its forces are only those within the cell. By the forces that set off that motion, the phonons' mean energy is 32 meV, and so the Huang–Rhys factor is 5.1. That makes the band 0.17 eV wide at half its height in the cold, and 0.23 eV at 300 K. The two states' parabolas cross 0.22 eV up, which is the classical barrier to capture without light. Any error in HSE06's gap passes into these energies. This capture is at the level (−1/−2), 0.39 eV above the valence-band top and 0.54 eV below the conduction-band bottom. That isn't among the levels above, since the state at a charge of −1 misses being stable by 0.19 eV where it comes nearest. In that state, with one unpaired electron and 38% of the atoms' spin on two Se, one Se atom nearby moves 1.0 Å towards the site, and then has 1 P at 2.41 Å, 1 Cu at 2.44 Å and 1 Se at 2.44 Å, while 2 other Se atoms move 0.5 to 0.6 Å. Stiff modes rule the phonons' mean energy, so the Huang–Rhys factor is a lower bound. In our tests in GaN, this method's emission peaks were 0.15 to 0.9 eV too low.", "At a charge of −2 or above, the vacancy's holes can bond the anions around it in many ways. So further starting structures brought those anions together, or moved one towards the empty site. The most promising new structures, if any, were also relaxed in r²SCAN+rVV10, and count where it finds them clearly lower. A still lower one isn't ruled out. That near the conduction-band bottom, and at so high a charge, (−2/−3) may not lie in the gap at all, given the error of the correction for the cell's size. Not every starting structure settled in the search for a distortion that traps a hole at a charge of −2, so a lower state at a charge of −1 may have been missed.", "With the Fermi level at the conduction-band bottom, Cu on Ti's site and a distant vacancy of Cu together cost 0.7 eV less, so there this vacancy may turn into such a pair. The closed shell at a charge of −4 didn't come out stable, but may be, since in r²SCAN the size correction and the valence-band top's move to HSE06's come to over two thirds of its level's height.", "At a charge of −4, where it isn't stable, the last carriers may be the band's own, which only so small a cell holds near the defect. The size correction reaches 2.2 eV, so the energy at a charge of −4 is less sure. The level (−2/−3) lies inside r²SCAN's own conduction band, and would leave the gap if it moved with that edge to HSE06's. At a charge of 0 and +1 it has in effect become Se on Ti's site beside a vacancy of Se. No barrier to that change was calculated, so a plain vacancy may persist, with other levels. Only the nearest neighbours are listed, so longer bonds may be left out."], "on_the_method": {"known_error": "This sort of defect wasn't checked systematically, but donors' levels deeper than 0.1 eV were 0.4 eV from measured ones on average, and anion vacancies' 0.6 eV; formation energies were 0.5 eV off for Schottky and Frenkel pairs, nearly all in halides, and a like calculation of neutral oxygen vacancies was 0.8 eV off."}}, "run_times": {"this_property": ["Our DFT code, r²SCAN single point, 2 runs (32 atoms): 12 s (16 k-points) and 31 s (60 k-points) on 16 vCPUs (AMD EPYC).", "Our DFT code, r²SCAN single point with band energies, 3 runs (32 atoms): from 21 s (24 k-points, bands at 4 k-points) to 87 s (36 k-points, bands at 134 k-points) on 16 vCPUs, summing to 2.4 min.", "Our DFT code, HSE06 single point with band energies (32 atoms, 12 k-points, bands at 2 k-points): 5.8 min on 32 vCPUs (Intel Xeon).", "Our DFT code, HSE06 single point (32 atoms, 12 k-points): 4.2 min on 32 vCPUs (Intel Xeon).", "Our DFT code, r²SCAN DFPT permittivity and Born charges with their ground state (32 atoms, 12 k-points): 32 min on 16 vCPUs (AMD EPYC).", "Our DFT code, r²SCAN DFPT Γ-point phonons with their ground state (32 atoms, 12 k-points): 2.6 min on 16 vCPUs (AMD EPYC).", "pydefect, finite-size charge corrections, 68 runs: 2 to 4 s each on 4 vCPUs, summing to 2.8 min.", "Its runs, timed or not, include those on the perfect crystal, and any on an element, but not those behind its hull of competing phases."]}}